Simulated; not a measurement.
{"formula": "C14H16O5", "space_group": "P-1", "property": "refractive index and optical absorption", "method": {"name": "r²SCAN+rVV10 by independent particles, moved to HSE06's gap, without excitons, local fields, phonons or spin–orbit coupling", "program": "dft", "known_error": "In our tests on three crystals of molecules or rare-gas atoms the refractive index was 6 to 9% too high, partly because their relaxed cells are denser than the measured ones."}, "notes": ["Local fields, which are strong in a molecule or a molecular ion, would lower the index most along its bonds, and can halve the birefringence, though they hardly changed a carbonate's.", "The onsets rest on HSE06's gap, which is too narrow in such crystals, and leave out excitons, which lower a real edge and so take back much of that error, or reverse it. In our two tests, that gap lay 0.3 and 0.4 eV above the measured edge of absorption.", "Coordinates of k are in the reciprocal axes of the conventional cell.", "The remaining notes are on the crystal's structure and ground state.", "In a crystal of molecules, the gap in r²SCAN+rVV10 was typically 35 to 45% narrower than by G₀W₀ in our tests."], "values": {"refractive_index_at_long_wavelengths": 1.68, "electronic_permittivity": 2.82, "refractive_index_at_589_nm": 1.71, "refractive_index_at_589_nm_by_polarisation": {"at 34° from b": 1.58, "at 18° from a": 1.72, "at 26° from c": 1.81}, "birefringence_at_long_wavelengths": 0.203, "birefringence_at_589_nm": 0.233, "abbe_number": 32, "onset_of_direct_absorption_at_1_per_μm_eV": 4.45, "onset_above_band_gap_eV": 0.01, "onset_of_direct_absorption_at_10_per_μm_eV": 5.06, "direct_absorption_at_589_nm_per_μm": 0, "efficiency_of_an_ideal_solar_cell_0.5_μm_thick_by_direct_absorption_percent": 0.0}, "structure": {"cell": {"a": 6.379, "b": 9.649, "c": 10.888, "alpha": 69.45, "beta": 84.65, "gamma": 72.94}, "sites": [["C", "2i", 0.0242, 0.253, 0.3768], ["C", "2i", 0.0473, 0.2294, 0.1049], ["C", "2i", 0.0717, 0.1994, 0.9789], ["C", "2i", 0.1018, 0.13, 0.7485], ["C", "2i", 0.1024, 0.8279, 0.196], ["C", "2i", 0.1169, 0.7941, 0.0814], ["C", "2i", 0.2116, 0.5313, 0.583], ["C", "2i", 0.2376, 0.1848, 0.3165], ["C", "2i", 0.2438, 0.237, 0.1666], ["C", "2i", 0.2753, 0.1612, 0.9205], ["C", "2i", 0.2762, 0.4002, 0.1228], ["C", "2i", 0.2898, 0.126, 0.8063], ["C", "2i", 0.3978, 0.4014, 0.2389], ["C", "2i", 0.422, 0.2437, 0.3459], ["H", "2i", 0.1133, 0.1026, 0.6594], ["H", "2i", 0.1169, 0.4863, 0.1063], ["H", "2i", 0.1533, 0.5663, 0.4827], ["H", "2i", 0.1638, 0.9961, 0.427], ["H", "2i", 0.2485, 0.8226, 0.2431], ["H", "2i", 0.2733, 0.7619, 0.0356], ["H", "2i", 0.2477, 0.4073, 0.6289], ["H", "2i", 0.3014, 0.4911, 0.2767], ["H", "2i", 0.3534, 0.5723, 0.5827], ["H", "2i", 0.3664, 0.4243, 0.0311], ["H", "2i", 0.3934, 0.159, 0.145], ["H", "2i", 0.4238, 0.1564, 0.9645], ["H", "2i", 0.4477, 0.0957, 0.7614], ["H", "2i", 0.4233, 0.8376, 0.6669], ["H", "2i", 0.4417, 0.5798, 0.7893], ["H", "2i", 0.5016, 0.1522, 0.5305], ["O", "2i", 0.0361, 0.5952, 0.6593], ["O", "2i", 0.0691, 0.8287, 0.5394], ["O", "2i", 0.1308, 0.7512, 0.8414], ["O", "2i", 0.2858, 0.0225, 0.3718], ["O", "2i", 0.4111, 0.2503, 0.4738]], "relaxed_in": "r²SCAN+rVV10", "starting_structure": "a measured one from the Crystallography Open Database"}, "ground_state": {"method": "r²SCAN+rVV10", "program": "dft", "energy_above_hull_meV_per_atom": 194, "magnetic_order": "none"}, "notes_on_the_results": {"notes": ["Every transition is moved up by 1.21 eV, which makes the least direct gap 4.45 eV, as in HSE06. That is also its band gap, to within 0.02 eV.", "The transition across r²SCAN+rVV10's least direct gap, at a point near k = (−0.11, 0.48, 0.11), is weak: its Kane energy 2|p|²/m is 0.03 eV, as a mean over polarisations. The first transition at that point whose mean Kane energy is 1 eV or more lies 0.70 eV higher.", "Some polarisation reaches 1 per μm at 4.45 eV, and at 5.26 eV all of them do, a spread of 0.81 eV. The first polarisation lies at 9° from c and the last nearly perpendicular to the ac plane, 78° apart. In between, the strongest absorption falls back to 0.13 per μm, at 5.00 eV.", "Up to 11 eV, the mean ε₂, smoothed by 0.1 eV, has peaks of 3.6 at 5.2 eV, 3.3 at 6.7 eV and 1.7 at 7.8 eV.", "The remaining notes are on the crystal's structure and ground state.", "Its volume ends 6% smaller than in the measured structure from which it began. The calculation leaves out thermal and zero-point expansion."]}, "run_times": {"this_property": ["HSE06 single point with band energies (70 atoms, 12 k-points, bands at 8 k-points): 68 s on 32 vCPUs (Intel Xeon).", "r²SCAN+rVV10 single point with independent-particle optics (70 atoms, 36 k-points, 18-point k-mesh for the optics, 257 bands, k·p interpolation between the k-points): 43 s on 16 vCPUs (Intel Xeon).", "r²SCAN+rVV10 single point with independent-particle optics (70 atoms, 36 k-points, 1 k-point for the optics, 94 empty bands): 26 s on 16 vCPUs (AMD EPYC).", "Together these used 55 vCPU-minutes."]}}